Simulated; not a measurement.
{"formula": "Au2RuCl6", "space_group": "C2/c", "property": "plasma frequency and Fermi velocity", "method": {"name": "r²SCAN+rVV10", "program": "The DFT code and BoltzTraP2 26.3.1", "known_error": "In our tests on 28 metals, its plasma frequencies missed the measured ones by 13% in the median and were mostly too high, most of all in the magnets Fe and FeSn, at 1.7 and 2.6 times the measured."}, "notes": ["BoltzTraP2 interpolated the bands from 2648 irreducible k-points. The sums over the Fermi surface are at 300 K, without spin–orbit coupling. The plasma frequency is Drude's, unscreened. All electrons are taken to have one mean free path λ, which isn't calculated. Correlations that make electrons heavier are left out.", "These are the figures of the magnetic order that is given, and can change much with that order.", "The remaining notes are on the crystal's structure and ground state.", "Without a U, r²SCAN+rVV10 can turn an insulating oxide or halide with moments into a metal.", "The magnetic orders were compared without spin–orbit coupling, which is strong on Ru, and can change which is lowest.", "r²SCAN+rVV10 can give a metal moments that are too large, or that the real one lacks, and can choose the wrong order."], "caution": "Some of these results are doubtful; see the notes after them.", "values": {"plasma_frequency_eV": 0.99, "rms_fermi_velocity_1e5_m_per_s": 1.73, "resistivity_times_mean_free_path_1e-16_ohm_m2": 94.4, "lowest_plasma_frequency_eV": 0.1, "highest_plasma_frequency_eV": 1.67, "resistivity_times_mean_free_path_along_best_axis_1e-16_ohm_m2": 34.7, "resistivity_times_mean_free_path_along_worst_axis_1e-16_ohm_m2": null, "spin_polarisation_of_current_percent": -33}, "structure": {"cell": {"a": 12.109, "b": 12.144, "c": 5.893, "beta": 89.89}, "sites": [["Au", "8f", 0.1232, 0.0018, 0.3234], ["Ru", "4e", 0, 0.4228, 0.25], ["Cl", "8f", 0.107, 0.4305, 0.5847], ["Cl", "8f", 0.1176, 0.2996, 0.0971], ["Cl", "8f", 0.1274, 0.1469, 0.5779]], "relaxed_in": "r²SCAN+rVV10", "starting_structure": "a calculated one from the Alexandria database"}, "ground_state": {"method": "r²SCAN+rVV10", "program": "dft", "energy_above_hull_meV_per_atom": 45, "magnetic_order": "ferromagnetic", "kind_of_order_is_decided_in_this_method": false}, "notes_on_the_results": {"notes": ["The plasma frequency is 1.67 eV along c, 0.40 along b and 0.10 along a, with a root mean square of 0.99.", "The resistivity times λ is 34.7 × 10⁻¹⁶ Ω m² along c, 354 along b and 6800 along a, with a harmonic mean of 94.4. A product of over 999 isn't given as a value, since it is only rough, and the k-mesh's noise can make it far too low.", "The mean plasma frequency is 0.57 eV for the majority spin and 0.81 eV for the minority spin, which add in squares. In these sums the two spins have 0.08 and 0.22 states per eV and atom, with root-mean-square velocities of 1.96 and 1.64 × 10⁵ m/s. With one relaxation time, the current's spin polarisation is 33%, in favour of the minority spin.", "A plasma frequency under 0.2 eV may be mostly the k-mesh's noise.", "Its free electrons move almost only along one direction. Such a metal often opens a gap by a Peierls distortion, which needs a larger cell or less symmetry than the relaxation allows.", "In this method it has few carriers, whose number rests on a slight overlap of the bands, so these figures are only rough.", "The remaining notes are on the crystal's structure and ground state.", "The magnetic order is undecided, since the lowest states are too close to rank with confidence."]}, "run_times": {"this_property": ["r²SCAN+rVV10 single point with band energies, 17 runs (18 atoms, 192 k-points, spin-polarised): from 53 s (bands at 53 k-points) to 2.5 min (bands at 365 k-points) on 16 vCPUs (Intel Xeon), summing to 29 min.", "BoltzTraP2, band interpolation and Boltzmann transport, 5 runs (18 atoms, 9 bands): from 4 s (150 irreducible k-points) to 48 s (2,648 irreducible k-points) on 4 vCPUs (AMD EPYC), summing to 74 s.", "Together these used 7.8 vCPU-hours."]}}